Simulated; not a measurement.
{"formula": "MnBO3", "space_group": "P2_1/m", "property": "relaxed structure and formation energy", "method": {"name": "r²SCAN+U (U = 1.7 eV on Mn)", "program": "dft", "known_error": "On oxides and halides with a U in our tests, it missed measured formation enthalpies by 0.03 eV per atom and volumes by 1% on average. Its competing phases and elements may have used any of our builds. Put on one zero, their energies agreed within 0.13 meV per atom in nine of ten, but about one magnetic run in fifty ended in another state."}, "notes": ["A learned potential took the relaxation's first steps, and DFT finished it. No distortion of lower symmetry was looked for, except any that an order of spins or orbitals brings, so the crystal may be unstable against one.", "The hull is built from a list of measured and predicted phases of these elements, in the same method. Most of those were relaxed by a learned potential and then loosely by DFT, which in a few left the potential's cell as it was.", "The energies of the metals with a U, and of O₂, F₂ and Cl₂, each have a shift that is fitted to measured formation enthalpies.", "A label such as O1 counts that element's sites, in the structure's order.", "The formation energy is relative to Mn's fitted energy, α-rhombohedral B and O₂'s fitted energy.", "Its gap is called direct or indirect in the zone of the magnetic cell, which is twice as large as the crystal's primitive cell and folds its bands.", "In our tests on oxides, the gap in r²SCAN with a U missed measured ones by 0.5 eV on average, and was about as often too wide as too narrow.", "r²SCAN+U can choose the wrong magnetic order, or give one to a crystal that really has none.", "With a U, an order of the d orbitals can distort a crystal far more than it really does."], "caution": "Some of these results are doubtful; see the notes after them.", "structure": {"cell": {"a": 3.174, "b": 7.182, "c": 4.346, "beta": 106.65}, "sites": [["Mn", "2a", 0, 0, 0], ["B", "2e", 0.2435, 0.25, 0.5592], ["O", "2e", 0.0955, 0.25, 0.2301], ["O", "4f", 0.3267, 0.0852, 0.7261]], "relaxed_in": "r²SCAN+U (U = 1.7 eV on Mn)", "before_relaxation": {"source": "a calculated one from the Alexandria database", "space_group": "Cmcm", "cell": {"a": 3.162, "b": 8.441, "c": 7.495}, "sites": [["Mn", "4a", 0, 0, 0], ["B", "4c", 0, 0.284, 0.25], ["O", "4c", 0, 0.1227, 0.25], ["O", "8f", 0, 0.3674, 0.0893]]}}, "values": {"formation_energy_eV_per_atom": -2.287, "energy_above_hull_meV_per_atom": 59, "band_gap_eV": 1.39, "gap_is_direct": false, "least_direct_gap_eV": 1.48, "density_g_per_cm3": 3.98, "volume_Å3_per_atom": 9.49, "magnetic_order": "antiferromagnetic", "kind_of_order_is_decided_in_this_method": true, "net_moment_μB_per_formula_unit": 0.0, "dimensions_of_bonding": 3, "is_polar": false, "nearest_neighbours_Å": {"B–O": 1.37, "Mn–O": 1.89}, "neighbours": {"Mn": "6 O (2 at 1.89, 2 at 2.04 and 2 at 2.21 Å) [MnO₆ octahedron, uneven bonds, angles 79 to 101°]", "B": "3 O at 1.37 Å", "O1": "1 B at 1.37 Å and 2 Mn at 2.04 Å", "O2": "1 B at 1.37 Å and 2 Mn at 1.89 and 2.21 Å"}, "shortest_distances_of_other_pairs_Å": {"Mn–Mn": 3.17}, "lowest_mixture_of_other_formulas": [{"formula": "MnB4O7", "space_group": "Pbca", "share_of_atoms": 0.554, "formation_energy_eV_per_atom": -2.604, "structure_is_from": "the Materials Project"}, {"formula": "Mn7BO12", "space_group": "I4_1/acd", "share_of_atoms": 0.308, "formation_energy_eV_per_atom": -2.103, "structure_is_by_analogy": true}, {"formula": "MnO2", "space_group": "Pnnm", "share_of_atoms": 0.139, "formation_energy_eV_per_atom": -1.835, "structure_is_from": "the Materials Project"}], "energy_above_that_mixture_meV_per_atom": 57}, "notes_on_the_results": {"notes": ["The crystal's relaxation began in space group Cmcm with 10 atoms in the primitive cell, and didn't keep that symmetry.", "Through its 6 O, Mn shares edges with 2 Mn, and corners with 2 Mn (Mn–O–Mn 124°) and 6 B. Through its 3 O, B shares corners with 6 Mn.", "The crystal lies 59 meV per atom above another structure of this formula, one from the Materials Project in space group C2/c. That structure has a formation energy of −2.346 eV per atom and 9.1 Å³ per atom, and is listed with 10 atoms in its primitive cell. On its own mesh of k-points, that structure's gap is 0.5 eV in r²SCAN+U (a full calculation may find another magnetic order, and a gap that differs by about 1 eV).", "Against the structure on which the magnetic orders were first compared, the lowest one's relaxation strains the crystal by up to 4.8% and shifts atoms by up to 0.12 Å.", "Occupations of the d shells' natural orbitals, out of 1 for each spin, with U = 1.7 eV on Mn: Mn, majority 1.00 × 2, 0.99, 0.98, 0.44 and minority 0.24, 0.14, 0.09, 0.05, 0.04.", "The electrons with a U may settle in several states, and this is the lowest that a search found in this cell. The orbitals with a U have less symmetry than the starting structure, and the atoms were free to follow."]}, "run_times": {"relaxation_and_ground_state": ["The learned potential PET-OMat, first guess at the structure, which DFT may not use (10 atoms): 10 s on 4 vCPUs (AMD EPYC).", "r²SCAN+U single point, 17 runs (spin-polarised): from 7 s (10 atoms, 96 k-points) to 68 s (20 atoms, 96 k-points, light settings) on 4 vCPUs, summing to 6.8 min.", "r²SCAN+U single point, 24 runs (spin-polarised): from 4 s (20 atoms, 96 k-points, light settings) to 40 s (20 atoms, 480 k-points) on 16 vCPUs, summing to 5.8 min.", "r²SCAN+U search for the lowest filling of the orbitals, 3 runs (spin-polarised, light settings): from 13 s to 21 s (both of those: 10 atoms, 24 k-points) on 4 vCPUs (Intel Xeon), summing to 47 s.", "r²SCAN+U relaxation, 6 runs (spin-polarised): from 9 s (10 atoms, 450 k-points, 2 steps) to 57 s (20 atoms, 210 k-points, 8 steps) on 16 vCPUs, summing to 2.7 min.", "r²SCAN+U single point (10 atoms, 192 k-points, spin-polarised, light settings): 33 s on 4 vCPUs (Intel Xeon).", "r²SCAN+U single point with band energies, 3 runs (20 atoms, 210 k-points, spin-polarised): from 15 s (bands at 10 k-points) to 45 s (bands at 125 k-points) on 16 vCPUs (Intel Xeon), summing to 82 s.", "Together these used 3.2 vCPU-hours."]}}